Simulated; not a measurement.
{"formula": "ScHf3Pt12", "space_group": "P4/mmm", "property": "plasma frequency and Fermi velocity", "method": {"name": "r²SCAN", "program": "The DFT code and BoltzTraP2 26.3.1", "known_error": "In our tests on 28 metals, its plasma frequencies missed the measured ones by 13% in the median and were mostly too high, most of all in the magnets Fe and FeSn, at 1.7 and 2.6 times the measured."}, "notes": ["BoltzTraP2 interpolated the bands from 9537 irreducible k-points. The sums over the Fermi surface are at 300 K, without spin–orbit coupling. The plasma frequency is Drude's, unscreened. All electrons are taken to have one mean free path λ, which isn't calculated. Correlations that make electrons heavier are left out."], "caution": "Some of these results are doubtful; see the notes after them.", "structure": {"cell": {"a": 4.001, "c": 15.989}, "sites": [["Sc", "1a", 0, 0, 0], ["Hf", "1b", 0, 0, 0.5], ["Hf", "2g", 0, 0, 0.2472], ["Pt", "1c", 0.5, 0.5, 0], ["Pt", "1d", 0.5, 0.5, 0.5], ["Pt", "2h", 0.5, 0.5, 0.2505], ["Pt", "4i", 0, 0.5, 0.1254], ["Pt", "4i", 0, 0.5, 0.3751]], "relaxed_in": "r²SCAN", "starting_structure": "a calculated one from the Alexandria database"}, "values": {"plasma_frequency_eV": 2.97, "rms_fermi_velocity_1e5_m_per_s": 4.49, "resistivity_times_mean_free_path_1e-16_ohm_m2": 30.2, "lowest_plasma_frequency_eV": 2.82, "highest_plasma_frequency_eV": 3.04, "resistivity_times_mean_free_path_along_best_axis_1e-16_ohm_m2": 29.7, "resistivity_times_mean_free_path_along_worst_axis_1e-16_ohm_m2": 31.3}, "ground_state": {"method": "r²SCAN", "program": "dft", "energy_above_hull_meV_per_atom": 0, "magnetic_order": "none"}, "notes_on_the_results": {"notes": ["The plasma frequency is 3.04 eV in the ab plane and 2.82 along c, with a root mean square of 2.97. On their own k-mesh, these sums have 0.27 states per eV and atom at the Fermi level.", "The resistivity times λ is 29.7 × 10⁻¹⁶ Ω m² in the ab plane and 31.3 along c, with a harmonic mean of 30.2.", "These figures aren't quite converged: between the two densest k-meshes that were used, the lowest, the middle and the highest plasma frequency differ by 0.15, 0.05 and 0.05 eV, and their root mean square by 3%."]}, "run_times": {"this_property": ["r²SCAN single point with band energies, 32 runs (16 atoms, 196 k-points): from 14 s (bands at 40 k-points) to 2.2 min (bands at 540 k-points) on 16 vCPUs, summing to 40 min.", "BoltzTraP2, band interpolation and Boltzmann transport, 5 runs (16 atoms): from 6 s (10 bands, 40 irreducible k-points) to 19 s (11 bands, 1,309 irreducible k-points) on 4 vCPUs (AMD EPYC), summing to 59 s.", "BoltzTraP2, band interpolation and Boltzmann transport, 2 runs (16 atoms, 11 bands): 60 s (3,570 irreducible k-points) and 8.0 min (9,537 irreducible k-points) on 32 vCPUs.", "Together these used 15 vCPU-hours."]}}